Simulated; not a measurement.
{"formula": "Mn2NiGaC", "space_group": "P4/mmm", "property": "altermagnetism and spin splitting", "method": {"name": "r²SCAN", "program": "dft", "known_error": "Its classing of a given order agreed with a second analysis for all 137 antiferromagnets in our tests, so it is as sure as the calculated order and structure."}, "notes": ["In the calculated order, spins are opposed in half of the Mn–Mn pairs at 2.78 Å and in all at 3.78 Å. The real crystal's pattern can be another.", "The remaining notes are on the crystal's structure and ground state.", "r²SCAN can give a metal moments that are too large, or that the real one lacks, and can choose the wrong order."], "values": {"is_altermagnet": false, "largest_spin_moment_within_a_sphere_μB": 2.73, "best_other_order_less_best_altermagnet_meV_per_magnetic_atom": -142}, "structure": {"cell": {"a": 3.927, "c": 3.778}, "sites": [["Mn", "2e", 0, 0.5, 0.5], ["Ni", "1a", 0, 0, 0], ["Ga", "1c", 0.5, 0.5, 0], ["C", "1b", 0, 0, 0.5]], "relaxed_in": "r²SCAN", "starting_structure": "a calculated one from the Alexandria database"}, "ground_state": {"method": "r²SCAN", "program": "dft", "energy_above_hull_meV_per_atom": 114, "magnetic_order": "antiferromagnetic"}, "notes_on_the_results": {"notes": ["It isn't an altermagnet, since a translation takes one spin's atoms to the other's, which makes the two spins' bands the same at every k-point. Of the orders that were searched, the best altermagnet lies 142 meV per Mn higher. That compares the best order of each sort on the structure and k-points of the search's rougher runs, and so leaves out what each gains by relaxing."]}}